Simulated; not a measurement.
{"formula": "RhAsS", "space_group": "Pmn2_1", "property": "band gap", "method": {"name": "HSE06, without phonons or spin–orbit coupling, but for the values that name the coupling", "program": "dft", "known_error": "In our tests on 13 compounds of Ru, Rh or Os without moments, to which it gave under 2.3 eV, HSE06's gap was always wider than the measured one, by 0.35 eV on average."}, "notes": ["HSE06's band edges were sought on its k-mesh, at points where the ground state's bands lie at or near their edges, and where its own levels pointed to a narrower gap. So a place that symmetry doesn't fix is usually taken from those bands, and is only rough.", "Coordinates of k are in the reciprocal axes of the conventional cell."], "values": {"band_gap_eV": 0.82, "gap_type": "indirect", "valence_top_at": "near k = (0, 0.45, 0)", "conduction_bottom_at": "zone-boundary point k = (0.5, 0, 0.5)", "least_direct_gap_eV": 1.79, "least_direct_gap_at": "near k = (0.11, 0.5, 0)", "band_gap_with_spin_orbit_eV": 0.77}, "measured": ["Measured on RhAsS (phase not stated): band gap 1.2 eV."], "structure": {"cell": {"a": 3.661, "b": 4.742, "c": 5.816}, "sites": [["Rh", "2a", 0, 0.247, 0], ["As", "2a", 0, 0.452, 0.3806], ["S", "2a", 0, 0.0611, 0.6187]], "relaxed_in": "r²SCAN", "starting_structure": "a calculated one from the Alexandria database"}, "ground_state": {"method": "r²SCAN", "program": "dft", "energy_above_hull_meV_per_atom": 33, "band_gap_eV": 0.29, "magnetic_order": "none"}, "notes_on_the_results": {"notes": ["The gap with spin–orbit coupling is HSE06's, less the 0.05 eV that the coupling takes from the gap in r²SCAN on this structure.", "The remaining notes are on the crystal's structure and ground state.", "The crystal lies 33 meV per atom above another structure of this formula, one built by analogy with a form of CoAsS, in space group Pca2_1."]}, "run_times": {"this_property": ["HSE06 single point with band energies (6 atoms, 180 k-points, bands at 5 k-points): 17 s on 16 vCPUs (AMD EPYC).", "HSE06 single point (6 atoms, 180 k-points): 15 s on 16 vCPUs (AMD EPYC).", "r²SCAN+SOC single point with band energies (6 atoms, 144 k-points, with a search for the band edges over many further k-points): 16 s on 16 vCPUs (AMD EPYC).", "Together these used 13 vCPU-minutes.", "Of these, the runs added for a study of the band edges with spin–orbit coupling (methods run: r²SCAN+SOC) used 4.3 vCPU-minutes.", "A calculation may also rest on runs that weren't added for it."]}}